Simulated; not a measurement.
{"material": "amorphous SiO₂/largely crystalline HfO₂ with an oxide layer of Sm", "family": "dipole layers between amorphous silica and largely crystalline hafnia", "design": {"dopant": "Sm", "codopant": null, "share": 50}, "added_cations_1e14_per_cm2": {"Sm": 7.26}, "method": "Learned potentials made this structure. NEP89 quenched the two films, and PET-MAD relaxed them, and then, with every mass set to 25 u, melted the middle of the stack at 5000 K, held it at 3200 K for 4.5 ps, cooled it to 1400 K in 9 ps and then to 100 K, and relaxed it. r²SCAN in our DFT code at 500 eV (PAW, Γ point, dipole correction) then relaxed it for up to 12 steps, towards 0.12 eV/Å. Atoms tagged 0 stayed where the potentials put them, and those tagged 2 moved as one body. The undoped stacks' and crystalline oxides' values were calculated beforehand in our DFT code, with the same PAW files. A threshold shift is the vacuum step of a blank, which is the same stack with a layer of HfO₂, less this stack's. The learned potential is poor for open 4f shells, so it melted Y in place of Sm, and only the DFT relaxation tells the two apart. There Sm is trivalent, with its 4f electrons held in the core, so their levels are left out of the gap.", "check_against_measurements": "This method missed its check: for six elements, differences between mean shifts were 0.32 V off, where 0.25 was allowed and predicting no change gives 0.44. That supports a large change's direction, and not its size. The other quantities are unchecked. No measured shift was compared for Sm.", "limits": "There is no silicon channel, gate metal or fixed charge, and the layer was put at the interface by hand. The potentials have no explicit long-range electrostatics. PET-MAD's energies favour large dipoles more than r²SCAN's do, so it probably exaggerates differences between layers. The slab's free faces can set its gap. The melt's height is fixed by an assumed volume for each oxide, which the added thickness mostly repeats.", "note": "This is one small glass. Its step scatters from glass to glass by 0.6 to 1.2 V, depending on the layer, so only the mean of many is a prediction. A state's shares are as our DFT code divides it among the atoms, and another division would give other shares.", "caution": "Some of these results are doubtful; see the notes after them.", "zero_of_the_shifts": "The blank only adds HfO₂ to HfO₂, which should shift nothing, yet its vacuum step lies 0.26 ± 0.05 V from that of the stack with no layer, for an unknown cause. So the zero of these shifts is unsure by about that much, and those from the blank were mostly more negative than the measured ones.", "threshold_shift_of_all_cells_V": {"mean": -0.612, "standard_error": 0.08, "cells": 127, "mean_from_the_stack_with_no_layer": -0.344}, "r2SCAN": {"vacuum_step_hafnia_less_silica_eV": -0.878, "slab_gap_eV": 3.872, "highest_filled_state_shares": {"Si": 0.0, "O": 0.95, "Hf": 0.05, "Sm": 0.0}, "lowest_empty_state_shares": {"Si": 0.01, "O": 0.56, "Hf": 0.28, "Sm": 0.15}, "threshold_shift_V": -0.917, "largest_force_left_eV_per_angstrom": 0.06, "dopants": {"Sm": {"effective_coordination_number": 5.02, "oxygen_bond_angstrom": 2.307, "share_of_its_oxygens_on_Si": 0.63, "share_of_its_oxygens_on_Hf": 0.37}}, "Si_O_Si_bridges": 40, "oxygens_on_one_Si": 16, "O_O_bonds": 0}, "structure_from_the_learned_potentials": {"cell_angstrom": [10.5, 10.5, 29.0], "elements": "Si O O Si O O Si O O O O O O O O O O O Si Si O Si O O O O Si Si O O Si O O Si Si O Si O Si Si O O O O Si Si O O O O O O O Si Si O O O Si Si Si O O Si O O O Si O O O Si O O O O Hf O O O O Hf O O O O Hf O O O O O O Hf O Hf O O Hf O O O O Hf Hf Hf Hf Hf O Hf Hf Hf Hf O Hf Hf Hf O Hf O O O O Hf O Hf O O O O O O O O O O Hf O O Hf O Hf O O O O Sm O Sm O O O Sm O Sm O Sm Sm O O O O Sm Sm", "tags": "00100110100011011001000010011011101100100111100001101101110010010111010111121121111211222212122221221222112121112122112211122111221212221122211211111111111111111111", "positions_angstrom": [[9.808, 4.388, 5.888], [6.827, 3.411, 7.682], [9.282, 6.614, 11.965], [0.954, 9.727, 6.335], [6.502, 7.398, 5.339], [5.662, 6.385, 12.036], [3.065, 4.544, 9.126], [2.878, 5.903, 8.244], [8.818, 2.552, 12.216], [0.759, 0.532, 5.35], [5.803, 4.938, 5.891], [9.678, 7.114, 7.343], [5.072, 6.932, 9.685], [4.974, 9.682, 10.525], [9.866, 4.404, 7.502], [3.171, 8.446, 9.003], [5.819, 2.27, 10.228], [4.779, 7.23, 7.176], [6.358, 0.833, 6.323], [9.702, 10.065, 10.797], [8.28, 4.0, 5.494], [10.03, 7.358, 5.78], [0.396, 3.266, 5.395], [7.738, 0.859, 7.222], [8.319, 7.483, 9.724], [0.888, 8.255, 5.654], [6.811, 3.658, 6.085], [9.761, 7.117, 10.522], [0.502, 8.678, 13.83], [4.859, 0.7, 7.039], [0.036, 4.369, 9.003], [3.654, 4.986, 10.623], [6.232, 1.056, 12.717], [3.263, 0.778, 7.474], [5.837, 3.42, 9.046], [0.134, 0.854, 11.337], [3.914, 7.117, 8.519], [10.159, 9.804, 7.357], [5.248, 2.059, 11.805], [6.037, 6.415, 6.534], [4.265, 3.652, 8.5], [2.615, 4.515, 13.841], [6.253, 4.702, 9.974], [1.602, 3.904, 9.064], [5.169, 5.651, 10.701], [0.844, 1.93, 6.2], [7.196, 6.24, 7.693], [6.655, 10.052, 5.342], [10.175, 5.834, 5.213], [0.898, 3.221, 12.186], [10.425, 5.875, 9.712], [2.39, 1.992, 6.763], [10.454, 8.593, 10.503], [3.435, 9.759, 10.0], [7.415, 8.677, 5.736], [8.544, 9.67, 11.857], [9.873, 3.237, 9.96], [3.234, 0.631, 9.078], [9.21, 0.554, 7.869], [8.287, 7.394, 8.111], [10.142, 2.49, 11.392], [6.299, 2.237, 5.478], [8.869, 8.301, 5.092], [0.835, 9.165, 15.356], [10.222, 1.77, 7.4], [0.19, 5.371, 13.75], [3.732, 1.576, 11.822], [9.187, 5.977, 13.483], [7.6, 8.695, 7.379], [9.025, 0.205, 9.446], [2.43, 9.941, 7.003], [1.093, 3.979, 13.645], [1.735, 2.831, 18.84], [6.526, 8.605, 13.323], [4.876, 5.508, 18.012], [6.237, 8.993, 23.897], [5.825, 3.765, 17.513], [9.74, 3.278, 17.037], [2.738, 8.996, 23.899], [9.622, 2.564, 19.845], [9.897, 5.382, 19.815], [6.396, 9.659, 17.685], [5.217, 8.064, 18.157], [4.483, 6.59, 21.894], [6.091, 3.421, 15.542], [0.578, 8.213, 19.056], [4.481, 2.593, 23.47], [9.735, 6.554, 23.855], [0.985, 9.315, 22.085], [2.735, 3.741, 23.908], [3.776, 3.691, 16.653], [6.232, 1.3, 23.841], [5.393, 3.394, 12.849], [2.735, 10.43, 22.365], [0.977, 1.345, 21.886], [6.237, 10.431, 22.368], [4.481, 1.34, 21.885], [8.082, 0.242, 18.062], [9.736, 10.435, 22.371], [9.737, 8.998, 23.903], [7.43, 5.187, 17.652], [4.486, 9.313, 22.079], [7.985, 1.344, 21.889], [4.487, 7.847, 23.475], [0.847, 1.328, 19.689], [8.945, 4.036, 18.592], [0.982, 2.593, 23.475], [4.144, 3.345, 14.667], [6.23, 3.741, 23.898], [1.034, 6.444, 19.741], [6.53, 6.568, 18.85], [9.639, 9.3, 18.278], [7.988, 7.847, 23.476], [8.783, 1.109, 14.939], [6.233, 5.181, 22.374], [2.734, 5.182, 22.381], [3.01, 4.249, 18.554], [7.98, 4.912, 13.634], [0.986, 7.849, 23.48], [9.733, 1.302, 23.846], [4.607, 3.021, 19.109], [2.658, 0.369, 20.13], [6.418, 5.38, 20.286], [9.735, 5.184, 22.382], [7.988, 6.593, 21.893], [10.343, 1.627, 16.031], [9.675, 10.468, 20.173], [6.241, 0.26, 20.181], [7.986, 4.067, 22.088], [7.989, 9.316, 22.083], [7.878, 8.175, 18.486], [2.735, 6.554, 23.852], [7.268, 2.803, 18.689], [2.731, 1.299, 23.836], [0.984, 4.068, 22.093], [6.238, 6.551, 23.846], [8.039, 1.262, 19.802], [4.904, 0.451, 17.868], [4.48, 4.064, 22.083], [7.983, 2.595, 23.475], [9.732, 3.744, 23.908], [4.453, 1.131, 19.672], [2.636, 5.271, 20.277], [0.981, 6.596, 21.898], [1.974, 5.929, 17.946], [0.73, 2.889, 14.755], [2.536, 7.368, 13.785], [0.278, 0.589, 17.872], [5.183, 10.256, 14.207], [4.34, 6.654, 15.0], [3.798, 1.486, 14.54], [8.601, 7.163, 14.419], [6.55, 8.561, 11.16], [1.191, 0.245, 15.199], [8.538, 9.366, 14.181], [9.943, 9.08, 16.242], [2.211, 0.464, 12.844], [7.502, 2.719, 13.801], [6.635, 9.566, 15.76], [2.368, 9.666, 11.176], [3.439, 9.228, 13.631], [2.005, 8.14, 15.849], [3.606, 7.11, 17.001], [6.353, 6.548, 14.091]]}, "structure_after_r2SCAN": {"cell_angstrom": [10.5, 10.5, 29.0], "elements": "Si O O Si O O Si O O O O O O O O O O O Si Si O Si O O O O Si Si O O Si O O Si Si O Si O Si Si O O O O Si Si O O O O O O O Si Si O O O Si Si Si O O Si O O O Si O O O Si O O O O Hf O O O O Hf O O O O Hf O O O O O O Hf O Hf O O Hf O O O O Hf Hf Hf Hf Hf O Hf Hf Hf Hf O Hf Hf Hf O Hf O O O O Hf O Hf O O O O O O O O O O Hf O O Hf O Hf O O O O Sm O Sm O O O Sm O Sm O Sm Sm O O O O Sm Sm", "tags": "00100110100011011001000010011011101100100111100001101101110010010111010111121121111211222212122221221222112121112122112211122111221212221122211211111111111111111111", "positions_angstrom": [[9.808, 4.388, 5.888], [6.827, 3.411, 7.682], [9.458, 6.779, 11.933], [0.954, 9.727, 6.335], [6.502, 7.398, 5.339], [5.511, 6.347, 12.105], [3.055, 4.533, 9.108], [2.878, 5.903, 8.244], [8.889, 2.4, 12.088], [0.759, 0.532, 5.35], [5.803, 4.938, 5.891], [9.678, 7.114, 7.343], [5.029, 6.898, 9.716], [4.992, 9.745, 10.374], [9.866, 4.404, 7.502], [3.164, 8.448, 8.957], [5.88, 2.206, 10.117], [4.779, 7.23, 7.176], [6.358, 0.833, 6.323], [9.759, 10.076, 10.706], [8.28, 4.0, 5.494], [10.03, 7.358, 5.78], [0.396, 3.266, 5.395], [7.738, 0.859, 7.222], [8.361, 7.454, 9.713], [0.888, 8.255, 5.654], [6.811, 3.658, 6.085], [9.848, 7.166, 10.441], [0.502, 8.854, 13.603], [4.859, 0.7, 7.039], [0.055, 4.38, 8.969], [3.592, 4.961, 10.617], [6.226, 1.017, 12.61], [3.263, 0.778, 7.474], [5.84, 3.419, 9.027], [0.236, 0.861, 11.152], [3.914, 7.117, 8.519], [10.159, 9.804, 7.357], [5.266, 2.005, 11.669], [6.037, 6.415, 6.534], [4.265, 3.652, 8.5], [2.667, 4.618, 13.524], [6.21, 4.686, 10.0], [1.602, 3.877, 9.004], [5.107, 5.609, 10.745], [0.844, 1.93, 6.2], [7.196, 6.24, 7.693], [6.655, 10.052, 5.342], [10.175, 5.834, 5.213], [0.917, 3.298, 11.945], [10.49, 5.877, 9.69], [2.39, 1.992, 6.763], [10.517, 8.643, 10.313], [3.428, 9.748, 9.965], [7.415, 8.677, 5.736], [8.62, 9.67, 11.758], [9.826, 3.238, 9.848], [3.159, 0.628, 9.072], [9.21, 0.554, 7.869], [8.287, 7.394, 8.111], [10.185, 2.468, 11.232], [6.299, 2.237, 5.478], [8.869, 8.301, 5.092], [0.848, 9.215, 15.154], [10.222, 1.77, 7.4], [0.26, 5.367, 13.634], [3.73, 1.618, 11.644], [9.282, 6.013, 13.372], [7.6, 8.695, 7.379], [8.984, 0.225, 9.422], [2.43, 9.941, 7.003], [1.165, 4.014, 13.404], [1.77, 2.853, 18.457], [6.548, 8.582, 13.284], [4.858, 5.652, 17.822], [6.197, 9.018, 23.519], [5.816, 3.982, 17.242], [9.791, 3.456, 16.636], [2.699, 9.02, 23.521], [9.618, 2.677, 19.443], [9.844, 5.465, 19.466], [6.407, 9.664, 17.674], [5.238, 8.151, 18.32], [4.444, 6.615, 21.516], [6.094, 3.919, 15.224], [0.659, 8.295, 18.755], [4.442, 2.617, 23.092], [9.695, 6.579, 23.477], [0.946, 9.34, 21.707], [2.695, 3.766, 23.53], [3.817, 3.823, 16.364], [6.193, 1.324, 23.463], [5.425, 3.393, 12.62], [2.696, 10.455, 21.987], [0.938, 1.369, 21.508], [6.198, 10.455, 21.99], [4.441, 1.364, 21.507], [8.097, 0.3, 17.778], [9.697, 10.459, 21.993], [9.697, 9.022, 23.525], [7.426, 5.396, 17.36], [4.446, 9.338, 21.701], [7.946, 1.368, 21.511], [4.447, 7.871, 23.097], [0.844, 1.416, 19.369], [8.938, 4.159, 18.185], [0.943, 2.617, 23.097], [4.175, 3.522, 14.384], [6.19, 3.766, 23.52], [1.002, 6.489, 19.395], [6.561, 6.639, 18.75], [9.645, 9.348, 18.054], [7.948, 7.871, 23.098], [8.825, 1.156, 14.849], [6.194, 5.206, 21.996], [2.694, 5.206, 22.003], [2.997, 4.317, 18.205], [8.078, 4.952, 13.33], [0.946, 7.873, 23.102], [9.694, 1.327, 23.468], [4.609, 3.052, 18.741], [2.62, 0.392, 19.766], [6.434, 5.182, 19.927], [9.696, 5.209, 22.004], [7.949, 6.617, 21.515], [10.425, 1.71, 15.826], [9.656, 10.566, 19.85], [6.211, 0.343, 19.757], [7.946, 4.091, 21.71], [7.95, 9.34, 21.705], [7.944, 8.222, 18.388], [2.696, 6.578, 23.474], [7.296, 2.895, 18.225], [2.692, 1.324, 23.458], [0.945, 4.093, 21.715], [6.199, 6.576, 23.468], [8.036, 1.409, 19.435], [4.81, 0.384, 17.481], [4.441, 4.088, 21.705], [7.944, 2.62, 23.097], [9.693, 3.768, 23.53], [4.39, 1.174, 19.261], [2.601, 5.314, 19.924], [0.942, 6.62, 21.52], [1.91, 5.95, 17.612], [0.922, 2.833, 14.457], [2.62, 7.4, 13.499], [0.266, 0.657, 17.6], [5.222, 10.321, 14.323], [4.29, 6.76, 14.932], [3.863, 1.666, 14.405], [8.728, 7.103, 14.419], [6.548, 8.556, 11.105], [1.275, 0.28, 15.109], [8.578, 9.372, 14.07], [9.976, 9.1, 16.054], [2.185, 0.568, 12.8], [7.538, 2.767, 13.66], [6.661, 9.276, 15.787], [2.442, 9.532, 11.201], [3.49, 9.353, 13.623], [1.948, 8.138, 15.602], [3.561, 7.374, 16.932], [6.426, 6.489, 14.211]]}, "notes_on_the_results": {"known_limit": "Where our DFT code holds a lanthanide's 4f shell in the core, it uses pslibrary's PAW files with an added f projector. That projector was set by agreement with VASP, so a repeat in VASP isn't wholly independent. "}, "run_times": ["melt and quench of 2 cells with the learned potential PET-MAD, 64 runs (164 atoms): 2,172 to 5,386 s each on 4 vCPUs (AMD EPYC, Intel Xeon).", "r²SCAN relaxation in our DFT code, 128 runs (164 atoms): 154 to 1,190 s each on 16 vCPUs (AMD EPYC, Intel Xeon).", "HSE06 single point in our DFT code, 4 runs (164 atoms): 457 to 624 s each on 16 vCPUs (AMD EPYC)."]}